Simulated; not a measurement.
{"formula": "RbUTiO5", "space_group": "C2/c", "property": "effective masses", "method": {"name": "r²SCAN+U without spin–orbit coupling or phonons, as the bare bands' conductivity masses, averaged over each edge's carriers at 300 K", "program": "The DFT code and BoltzTraP2 26.3.1"}, "notes": ["A carrier's mass is the harmonic mean over directions.", "The distance to the next band is the least at one k-point, among the states within 0.1 eV of the edge.", "The moments are held in their order, which a real crystal may have lost at 300 K. Another order, even of nearly the same energy, can halve or double a heavy mass.", "Values are capped at 50 mₑ. A heavier mass is only rough, and the interpolation's noise can make it far too light.", "These masses can depend strongly on the U, and with the same U two codes differed by a quarter in one of our tests. Real carriers in such a crystal may hop as small polarons, which are left out.", "In reality an actinide's 5f bands are much changed by spin–orbit coupling and by correlation, which are left out, so the figures for any edge that is made of them are only a rough guide.", "Coordinates of k are in the reciprocal axes of the conventional cell.", "The remaining notes are on the crystal's structure and ground state.", "The ground state's moments on uranium are the spins alone, without the orbital moments that spin–orbit coupling brings. The real moments on uranium, and their order, may be quite different, or they may vanish.", "In our tests on UO₂, CeO₂ and CeF₃, the gap in r²SCAN+U was about 1 to 3 eV too narrow (against the measured gaps in Chen and Kaltsoyannis, J. Phys. Chem. C 126, 11426, 2022; Lukens et al., Chemical Science, 2023; and Itoh et al., Journal of Luminescence, 2009).", "With spin–orbit coupling a gap in r²SCAN+U is usually too narrow, so it needn't be nearer the real one than the gap without.", "r²SCAN+U can choose the wrong magnetic order, or give one to a crystal that really has none."], "caution": "Some of these results are doubtful; see the notes after them.", "structure": {"cell": {"a": 7.541, "b": 9.97, "c": 8.034, "beta": 115.4}, "sites": [["Rb", "4e", 0, 0.3332, 0.25], ["U", "4a", 0, 0, 0], ["Ti", "4e", 0, 0.6904, 0.25], ["O", "4e", 0, 0.06, 0.25], ["O", "8f", 0.0834, 0.2014, 0.6117], ["O", "8f", 0.1979, 0.4213, 0.8946]], "relaxed_in": "r²SCAN+U (U = 1 eV on uranium and 1.4 eV on Ti)", "starting_structure": "a calculated one from the Alexandria database"}, "values": {"electron_mass_mₑ": 5.1, "electron_masses_by_direction_mₑ": {"at 6° from the normal to the bc plane": 4.5, "along b": 4.5, "at 6° from c": 7.1}, "electron_density_of_states_mass_mₑ": 4.7, "effective_density_of_conduction_states_at_300_K_per_cm3": 2.6e+20, "conduction_bottom_at": "Γ", "distance_to_the_next_conduction_band_of_its_spin_eV": 0.02, "hole_mass_mₑ": "over 50", "hole_masses_by_direction_mₑ": {"along b": "over 50", "at 11° from [10−1]": "over 50", "at 7° from [101]": "over 50"}, "hole_density_of_states_mass_mₑ": 36, "effective_density_of_valence_states_at_300_K_per_cm3": 5.4e+21, "valence_top_at": "zone-boundary point k = (0.5, 0.5, 0)", "distance_to_the_next_valence_band_of_its_spin_eV": 1.1}, "ground_state": {"method": "r²SCAN+U", "program": "dft", "energy_above_hull_meV_per_atom": 41, "magnetic_order": "antiferromagnetic"}, "notes_on_the_results": {"notes": ["The valence band comes within 0.02 eV of its top at Γ too.", "Holes, whose edge lies at the zone-boundary point k = (0.5, 0.5, 0): 900 mₑ along b, 1300 at 11° from [10−1] and 2900 at 7° from [101], with a harmonic mean of 1400. Their band comes within 0.02 eV of that edge at Γ, where the gap counts as direct. Their density-of-states mass, with all bands and valleys, is 36.0 mₑ. At the edge's own wavevector, the next band of its spin lies 1.18 eV lower. Among the states within 0.1 eV of the edge, that vertical distance falls to about 1.10 eV."], "on_the_method": {"known_error": "We have no test on magnets or on bands as narrow as its electrons' and holes', whose masses depend strongly on the functional and the U, and whose real carriers often hop as small polarons."}}, "run_times": {"this_property": ["r²SCAN+U single point with band energies, 4 runs (16 atoms, 160 k-points, spin-polarised): from 38 s (bands at 123 k-points) to 2.0 min (bands at 304 k-points) on 16 vCPUs, summing to 4.9 min.", "BoltzTraP2, band interpolation and Boltzmann transport (16 atoms, 16 bands, 387 irreducible k-points): 7 s on 4 vCPUs (Intel Xeon).", "Together these used 79 vCPU-minutes."]}}